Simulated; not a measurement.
{"formula": "SrAgF4", "space_group": "I4_1/a", "property": "band gap and magnetic moments under pressure", "method": {"name": "r²SCAN, from cells of slightly less and more volume with the shape and atoms relaxed, at 0 K", "program": "dft", "known_error": "In our tests of r²SCAN on nine mostly stiff crystals without moments, the gap's dE/d ln V was on average 1.0 eV from the measured one and its dE/dP 7 meV per GPa, though a soft crystal's error per GPa can be many times that, and those tests say nothing of a magnet's slopes."}, "notes": ["The remaining notes are on the crystal's structure and ground state.", "r²SCAN can choose the wrong magnetic order, or give one to a crystal that really has none."], "caution": "Some of these results are doubtful; see the notes after them.", "structure": {"origin_choice": 2, "cell": {"a": 5.982, "c": 10.001}, "sites": [["Ag", "4a", 0, 0.25, 0.125], ["Sr", "4b", 0, 0.25, 0.625], ["F", "16f", 0.1348, 0.0679, 0.8403]], "relaxed_in": "r²SCAN", "starting_structure": "a calculated one from the Alexandria database"}, "values": {"gap_slope_with_pressure_meV_per_GPa": -5.1, "gap_slope_with_log_volume_eV": 0.2, "least_direct_gap_slope_with_log_volume_eV": -0.35, "log_moment_slope_with_log_volume": -0.08, "hydrostatic_bulk_modulus_GPa": 39.8}, "ground_state": {"method": "r²SCAN", "program": "dft", "energy_above_hull_meV_per_atom": 85, "band_gap_eV": 1.26, "magnetic_order": "antiferromagnetic"}, "notes_on_the_results": {"notes": ["With 2% less and more volume (steps of 0.02 in ln V), and the shape and atoms relaxed, in the same magnetic order, the pressure changes by +0.85 and −0.74 GPa, which is a bulk modulus of 39.8 GPa. Each 1% of volume changes a by 0.06% and c by 0.89%.", "The r²SCAN gap changes by −4 meV when squeezed and by +5 meV when stretched, so dE/d ln V is 0.20 eV and dE/dP is −5.1 meV per GPa.", "The least direct gap changes by +7 meV when squeezed and by −7 meV when stretched, so its dE/d ln V is −0.35 eV and its dE/dP is 8.7 meV per GPa.", "The integral of the spin density's size, which is 0.18 μB per atom, changes by +0.13% when squeezed and by −0.18% when stretched, so d ln m/d ln V is −0.08.", "A slope of under 1 eV in the volume is within the method's error, so even its sign is unsure.", "The remaining notes are on the crystal's structure and ground state.", "The crystal lies 85 meV per atom above another structure of this formula, one built by analogy with a form of SrCuF₄, in space group I4/mcm.", "Without a U, the gap in r²SCAN of a compound with moments on an open d shell can be several times too narrow."]}, "run_times": {"this_property": ["r²SCAN relaxation in a fixed cell, 7 runs (12 atoms, 245 k-points, spin-polarised): from 19 s to 29 s (both of those: 2 steps) on 16 vCPUs (Intel Xeon), summing to 2.7 min.", "r²SCAN single point with band energies, 3 runs (12 atoms, 245 k-points, bands at 45 k-points, spin-polarised): 16 to 21 s each on 16 vCPUs (Intel Xeon), summing to 55 s.", "Together these used 58 vCPU-minutes."]}}